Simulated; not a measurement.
{"formula": "Fe3P", "space_group": "I-4", "property": "orbital make-up of the electronic states", "method": {"name": "r²SCAN, with Löwdin's projections of the states", "program": "our DFT code", "known_error": "In our tests on 61 crystals, our DFT code and VASP agreed within 0.05 eV on a centre and 1 point on a share nine times in ten, but another choice of orbitals often changes a share by 10 to 60% of itself, and typically moves a centre by 0.1 eV, or by 0.3 for an early metal's d and 0.7 for a metal's p."}, "notes": ["Our DFT code projects the states on free atoms' orbitals, made orthogonal by Löwdin's method, and our own script averages over energy, so counts and shares are approximate.", "A shell's centre is the mean energy of the middle 80% of its filled states, over all its element's atoms, and its marks are the means around their 10% and 90% points. Its count includes its share of the bonds, so a formally empty shell has one too.", "Energies are from the Fermi level, and states are counted down to −12 eV, or −17 for P 3p. A shell may have gaps between its marks, so its centre is a mean and needn't be a level. Weight in a distant band can pull a mark far out, and the centre too.", "Densities of states are of both spins, and are converged to about 5%, except beside narrow peaks and in dips. Those at the Fermi level are averaged over about 0.1 eV, so beside a steep edge they take in its tail.", "The rest of the states lies in shells that aren't named, such as most elements' outer s, or in no orbital, as between the atoms. Most metals' empty p shells aren't projected on, so their neighbours' counts and shares take in part of that weight.", "The remaining notes are on the crystal's structure and ground state.", "r²SCAN can give a metal moments that are too large, or that the real one lacks, and can choose the wrong order."], "values": {"filled_shells": {"Fe 3d": {"electrons_per_atom": 6.8, "centre_eV": -2.83, "lower_mark_eV": -5.2, "upper_mark_eV": -0.9}, "P 3p": {"electrons_per_atom": 3.9, "centre_eV": -5.92, "lower_mark_eV": -7.9, "upper_mark_eV": -2.4}}, "states_at_the_fermi_level_per_eV_per_atom": 0.49, "mean_states_per_eV_per_atom_in_ranges_from_the_fermi_level": {"−1.5 to 0 eV": 0.69, "−0.3 to 0 eV": 0.53, "0 to 0.3 eV": 0.59, "0 to 1.5 eV": 0.8}, "shares_at_the_fermi_level_percent": {"Fe 3d": 80, "P 3p": 9, "the rest": 10}, "states_at_the_fermi_level_per_eV_per_atom_of_its_element": {"Fe 3d": 0.52, "P 3p": 0.18}}, "structure": {"cell": {"a": 9.115, "c": 4.377}, "sites": [["Fe", "8g", 0.0121, 0.1422, 0.2465], ["Fe", "8g", 0.0855, 0.5991, 0.0123], ["Fe", "8g", 0.1859, 0.7121, 0.4904], ["P", "8g", 0.0252, 0.2086, 0.7445]], "relaxed_in": "r²SCAN", "starting_structure": "a calculated one from the Materials Project"}, "ground_state": {"method": "r²SCAN", "program": "our DFT code", "energy_above_hull_meV_per_atom": 0, "magnetic_order": "ferromagnetic"}, "notes_on_the_results": {"notes": ["Within 1.5 eV of the Fermi level the density of states, per eV and atom and averaged over about 0.1 eV, is highest (1.03) at +1.45 eV. Within 1.5 eV of the Fermi level it is lowest (0.49) at the Fermi level."]}, "run_times": {"this_property": ["Our DFT code, r²SCAN single point with density of states (16 atoms, 9×9×9 k-mesh, 17×17×17 k-mesh for the density of states, spin-polarised): 5.7 min on 16 vCPUs (AMD EPYC)."]}}